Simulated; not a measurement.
{"formula": "Sr4AuO6", "space_group": "R-3c", "property": "a calculation that gave no result", "of": {"calculation": "magnetocrystalline anisotropy", "settings": {"functional": "r2SCAN", "self-consistent": false}}, "method": {"name": "magnetocrystalline anisotropy, for the crystal as relaxed in r²SCAN", "program": "dft"}, "notes": ["The remaining notes are on the crystal's structure and ground state.", "Without a U, r²SCAN can turn an insulating oxide or halide with moments into a metal.", "r²SCAN can give a metal moments that are too large, or that the real one lacks, and can choose the wrong order."], "caution": "The crystal's structure or ground state is in some doubt; see the notes after the results.", "structure": {"cell": {"a": 9.84, "c": 12}, "sites": [["Sr", "6a", 0, 0, 0.25], ["Sr", "18e", 0.3695, 0, 0.25], ["Au", "6b", 0, 0, 0], ["O", "36f", 0.0315, 0.1913, 0.3967]], "relaxed_in": "r²SCAN", "starting_structure": "a calculated one from the Alexandria database"}, "ground_state": {"method": "r²SCAN", "program": "dft", "energy_above_hull_meV_per_atom": 102, "magnetic_order": "ferromagnetic", "kind_of_order_is_decided_in_this_method": false}, "notes_on_the_results": {"notes": ["The anisotropy is not settled, since the spins' response to spin–orbit coupling could not be solved.", "The remaining notes are on the crystal's structure and ground state.", "The magnetic order is undecided, since the lowest states are too close to rank with confidence.", "The Au ions lie on a symmetry axis and, by a rough count from the net moment, may have their d level partly filled. Uniform strains that split it led to no clearly lower state, but no run started from a Jahn–Teller distortion that alternates from ion to ion. So r²SCAN could have missed a gap that needs such a distortion, or an order of the orbitals or charges.", "The ground state's Fermi level lies about 0.3 eV above a gap of about 1.2 eV, with 2 electrons between them for every 22 atoms."]}, "run_times": {"this_calculation": ["r²SCAN single point with force-theorem magnetic anisotropy, stopped by an error (22 atoms, 108 k-points, spin-polarised): 45 s on 16 vCPUs (AMD EPYC)."]}}